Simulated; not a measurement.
{"formula": "Na2Co(HPO3)2", "space_group": "P2_12_12_1", "property": "band gap", "method": {"name": "HSE06, without phonons or spin–orbit coupling", "program": "dft", "known_error": "In our tests on 44 magnetic insulators of 3d metals, HSE06 missed the measured gap, mostly an edge of absorption, by 0.7 eV on average, and was usually too wide."}, "notes": ["Excitations within a partly filled d shell can absorb light far below this gap.", "Coordinates of k are in the reciprocal axes of the conventional cell.", "The remaining notes are on the crystal's structure and ground state.", "r²SCAN+U can choose the wrong magnetic order, or give one to a crystal that really has none.", "With a U, an order of the d orbitals can distort a crystal far more than it really does."], "caution": "The crystal's structure or ground state is in some doubt; see the notes after the results.", "values": {"band_gap_eV": 4.91, "gap_type": "indirect, but nearly direct", "valence_top_at": "zone-boundary point k = (0.5, 0, 0.5)", "conduction_bottom_at": "zone-boundary point k = (0, 0, 0.5)", "least_direct_gap_eV": 4.94, "least_direct_gap_at": "zone-boundary point k = (0.5, 0, 0.5)", "sizes_of_the_largest_moments_within_atomic_spheres_μB": {"Co": 2.65}}, "structure": {"cell": {"a": 5.398, "b": 9.114, "c": 12.054}, "sites": [["Na", "4a", 0.2294, 0.0252, 0.4043], ["Na", "4a", 0.2472, 0.4236, 0.2815], ["Co", "4a", 0.2452, 0.1152, 0.1616], ["H", "4a", 0.2408, 0.753, 0.4213], ["H", "4a", 0.2491, 0.7626, 0.0676], ["P", "4a", 0.2348, 0.2501, 0.6838], ["P", "4a", 0.2454, 0.6237, 0.4839], ["O", "4a", 0.0088, 0.5392, 0.4559], ["O", "4a", 0.0178, 0.8203, 0.7943], ["O", "4a", 0.0271, 0.4624, 0.9451], ["O", "4a", 0.0477, 0.6529, 0.2183], ["O", "4a", 0.2403, 0.3305, 0.1055], ["O", "4a", 0.2467, 0.9044, 0.2323]], "relaxed_in": "r²SCAN+U (U = 2.3 eV on Co)", "starting_structure": "a measured one from the Crystallography Open Database"}, "ground_state": {"method": "r²SCAN+U", "program": "dft", "energy_above_hull_meV_per_atom": 12, "band_gap_eV": 3.77, "magnetic_order": "antiferromagnetic"}, "notes_on_the_results": {"notes": ["The remaining notes are on the crystal's structure and ground state.", "The crystal's relaxation began in space group Pnma with 52 atoms in the primitive cell, and didn't keep that symmetry.", "The lowest calculated mixture of competing phases rests on the fitted energy of Co, with which that metal's compounds are usually off by 0.1 eV for each of its atoms, and seldom by over 0.3. Alloys and other metal-rich compounds of Co are left out in r²SCAN+U, and one of them might lower the mixture."]}, "run_times": {"this_property": ["HSE06 single point with band energies (52 atoms, 8 k-points, bands at 4 k-points, spin-polarised): 2.9 min on 16 vCPUs (AMD EPYC)."]}}